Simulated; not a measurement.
{"formula": "GdOBr", "space_group": "P4/nmm", "property": "refractive index and optical absorption", "method": {"name": "r²SCAN+rVV10 by independent particles, moved to HSE06's gap, without excitons, local fields, phonons or spin–orbit coupling", "program": "dft", "known_error": "We have no test on magnets, and in our tests on 54 other crystals with direct gaps over 1.2 eV, it missed the refractive index measured below the gap by 3% on average."}, "notes": ["In a magnet one shift for all transitions is crude, and those within an ion's own shell, which colour many such crystals, are missing. Local fields would lower the index and the absorption most for light polarised perpendicular to its layers. In our tests on four layered semiconductors, that index less the one within the layers was 0.2 to 0.6 too high, so a large birefringence may be half the real one, and a small one many times too small or of the wrong sign. r²SCAN+rVV10 misplaces the f levels of Gd, so the transitions from or to them are unreliable.", "The remaining notes are on the crystal's structure and ground state.", "The gap in r²SCAN+rVV10 is typically 20 to 30% too narrow, by our tests.", "r²SCAN+rVV10 can choose the wrong magnetic order, or give one to a crystal that really has none."], "structure": {"origin_choice": 2, "cell": {"a": 3.883, "c": 8.094}, "sites": [["Gd", "2c", 0.25, 0.25, 0.1434], ["O", "2a", 0.75, 0.25, 0], ["Br", "2c", 0.25, 0.25, 0.6596]], "relaxed_in": "r²SCAN+rVV10", "starting_structure": "a calculated one from the Materials Project"}, "values": {"refractive_index_at_long_wavelengths": 2.0, "electronic_permittivity": 3.99, "refractive_index_at_589_nm": 2.03, "refractive_index_at_589_nm_by_polarisation": {"across c": 2.06, "along c": 1.98}, "birefringence_at_long_wavelengths": 0.08, "birefringence_at_589_nm": 0.084, "abbe_number": 41, "onset_of_direct_absorption_at_1_per_μm_eV": 5.75, "onset_above_band_gap_eV": 0.19, "onset_of_direct_absorption_at_10_per_μm_eV": 6.03, "direct_absorption_at_589_nm_per_μm": 0, "efficiency_of_an_ideal_solar_cell_0.5_μm_thick_by_direct_absorption_percent": 0.0}, "ground_state": {"method": "r²SCAN+rVV10", "program": "dft", "energy_above_hull_meV_per_atom": 0, "magnetic_order": "antiferromagnetic"}, "notes_on_the_results": {"notes": ["Every transition is moved up by 1.34 eV, which makes the least direct gap 5.56 eV, as in HSE06. That is also its band gap.", "The transition across r²SCAN+rVV10's least direct gap, at Γ, is forbidden or nearly so: its Kane energy 2|p|²/m is under 0.01 eV. The first transition at that point whose mean Kane energy is 1 eV or more lies 1.30 eV higher.", "Some polarisation reaches 1 per μm at 5.71 eV, and at 5.86 eV all of them do, a spread of 0.15 eV. By axis, it is first reached at 5.71 eV across c and 5.86 eV along c.", "Up to 13 eV, the mean ε₂, smoothed, has peaks of 2.3 at 6.5 eV, 6.0 at 7.8 eV, 7.1 at 9.1 eV and 7.2 at 10.2 eV.", "The onsets share the error of HSE06's gap. In our tests on crystals other than halides to which it gave 4 to 6 eV, HSE06 missed 14 measured band gaps by 0.4 eV on average, nearly always too narrow, and 28 edges of absorption by as much, either way."]}, "run_times": {"this_property": ["HSE06 single point with band energies (6 atoms, 75 k-points, bands at 6 k-points, spin-polarised): 28 s on 16 vCPUs (AMD EPYC).", "r²SCAN+rVV10 single point with independent-particle optics, 2 runs (6 atoms, 294 k-points, spin-polarised): 65 s (1 k-point for the optics, 37 empty bands) and 3.8 min (49 empty bands) on 4 vCPUs (AMD EPYC).", "Together these used 27 vCPU-minutes."]}}